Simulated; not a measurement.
{"series": "C2H4* + O* → CH2CH* + OH*, on the clean faces of conductors", "what_changes": "the face", "about": "These values are gathered from the members' own records, and the series may have further members that aren't given here. A pair of members is compared in the methods that have both. The methods disagree on it if two put it in opposite orders, each by more than any stated margin, and it's otherwise too close to tell if one is within that margin. Signs are counted likewise. A percentage is null where the mean size is within the margin. Agreement between methods doesn't show that they're right.", "quantities": [{"quantity": "the reaction's energy, in eV", "methods_and_checks": ["Plane-wave PAW DFT. rev-vdW-DF2 made the structures and vibrations, from starts that learned potentials proposed, and r²SCAN+rVV10, optB88-vdW and RPBE are single points on those structures. optB88-vdW is close kin to rev-vdW-DF2, so their agreement shows little, and RPBE has no dispersion, so it binds large fragments too weakly. A star marks what is adsorbed. Each fragment is alone in its cell on a clean face, where a film that grows is crowded and rough. Energies are electronic, with no zero-point energy unless they say so. Against 9 binding energies of H, O and small molecules on Ru, Rh and Ir, derived from measurements, the mean absolute error was 0.33 eV (29% of the mean size) in rev-vdW-DF2, 0.49 (43%) in r²SCAN+rVV10, 0.33 (29%) in optB88-vdW and 0.29 (25%) in RPBE. In rev-vdW-DF2, all of them were too strong. RPBE's error is mostly that of NH₃ and two alkanes, which it binds too weakly or not at all. In rev-vdW-DF2, 7 differences between them of over 0.2 eV (0.61 on average) were 25% off, and 100% had the right sign. So rev-vdW-DF2 missed our pass mark (0.2 eV and 25%, with differences under 50% off and 85% right in sign). Trends between faces are barely tested. No measured case had a halogen, a precursor or a large ligand, or was on Mo or a compound."], "members": [{"member": "Co(0001)", "rev-vdW-DF2": 0.34, "r²SCAN+rVV10": 0.28, "optB88-vdW": 0.37, "RPBE": 0.39}, {"member": "Cu(111)", "rev-vdW-DF2": 0.11, "r²SCAN+rVV10": -0.02, "optB88-vdW": 0.17, "RPBE": 0.24}, {"member": "Ir(100)", "rev-vdW-DF2": -0.43, "r²SCAN+rVV10": -0.58, "optB88-vdW": -0.28, "RPBE": -0.28}, {"member": "Ir(111)", "rev-vdW-DF2": 0.09, "r²SCAN+rVV10": 0.05, "optB88-vdW": 0.17, "RPBE": 0.14}, {"member": "Ir(211)", "rev-vdW-DF2": -0.08, "r²SCAN+rVV10": -0.18, "optB88-vdW": -0.05, "RPBE": -0.07}, {"member": "Mo(110)", "rev-vdW-DF2": 0.64, "r²SCAN+rVV10": 0.65, "optB88-vdW": 0.67, "RPBE": 0.69}, {"member": "Mo(111)", "rev-vdW-DF2": 0.54, "r²SCAN+rVV10": 0.52, "optB88-vdW": 0.53, "RPBE": 0.33}, {"member": "Mo(321)", "rev-vdW-DF2": 0.3, "r²SCAN+rVV10": 0.29, "optB88-vdW": 0.29, "RPBE": 0.16}, {"member": "Ni(111)", "rev-vdW-DF2": 0.24, "r²SCAN+rVV10": 0.08, "optB88-vdW": 0.27, "RPBE": 0.31}, {"member": "Pt(111)", "rev-vdW-DF2": 0.07, "r²SCAN+rVV10": 0.07, "optB88-vdW": 0.14, "RPBE": 0.1}, {"member": "Rh(100)", "rev-vdW-DF2": -0.23, "r²SCAN+rVV10": -0.29, "optB88-vdW": -0.13, "RPBE": -0.15}, {"member": "Rh(111)", "rev-vdW-DF2": 0.21, "r²SCAN+rVV10": 0.11, "optB88-vdW": 0.33, "RPBE": 0.42}, {"member": "Rh(211)", "rev-vdW-DF2": -0.12, "r²SCAN+rVV10": -0.17, "optB88-vdW": -0.12, "RPBE": -0.1}, {"member": "Ru(0001)", "rev-vdW-DF2": 0.42, "r²SCAN+rVV10": 0.46, "optB88-vdW": 0.43, "RPBE": 0.38}, {"member": "Ru(10-11)", "rev-vdW-DF2": 0.31, "r²SCAN+rVV10": 0.26, "optB88-vdW": 0.34, "RPBE": 0.36}, {"member": "Ru(10-15)", "rev-vdW-DF2": 0.32, "r²SCAN+rVV10": 0.27, "optB88-vdW": 0.49, "RPBE": 0.64}, {"member": "W(110)", "rev-vdW-DF2": 0.64, "r²SCAN+rVV10": 0.66, "optB88-vdW": 0.66, "RPBE": 0.68}], "agreement": {"margin": 0.05, "all methods but RPBE": {"on_each_member's_sign": {"agree": 14, "disagree": 0, "too_close_to_tell": 3}, "on_each_pair's_order": {"agree": 114, "disagree": 1, "too_close_to_tell": 21}}, "all methods": {"on_each_member's_sign": {"agree": 14, "disagree": 0, "too_close_to_tell": 3}, "on_each_pair's_order": {"agree": 101, "disagree": 10, "too_close_to_tell": 25}}, "r²SCAN+rVV10 against rev-vdW-DF2": {"on_each_member's_sign": {"agree": 15, "disagree": 0, "too_close_to_tell": 2}, "on_each_pair's_order": {"agree": 121, "disagree": 0, "too_close_to_tell": 15}, "mean_difference": -0.0535, "mean_absolute_difference_as_percent_of_the_mean_size": 20.6, "mean_absolute_difference_in_changes_between_members_as_percent_of_their_mean_size": 19.9}, "optB88-vdW against rev-vdW-DF2": {"on_each_member's_sign": {"agree": 16, "disagree": 0, "too_close_to_tell": 1}, "on_each_pair's_order": {"agree": 117, "disagree": 1, "too_close_to_tell": 18}, "mean_difference": 0.0535, "mean_absolute_difference_as_percent_of_the_mean_size": 18.7, "mean_absolute_difference_in_changes_between_members_as_percent_of_their_mean_size": 17.8}, "RPBE against rev-vdW-DF2": {"on_each_member's_sign": {"agree": 17, "disagree": 0}, "on_each_pair's_order": {"agree": 104, "disagree": 8, "too_close_to_tell": 24}, "mean_difference": 0.0512, "mean_absolute_difference_as_percent_of_the_mean_size": 32.4, "mean_absolute_difference_in_changes_between_members_as_percent_of_their_mean_size": 37.7}}}, {"quantity": "the barrier, as the rise from the reactants to the highest of them, the top and the products, in eV", "methods_and_checks": ["Plane-wave PAW DFT. rev-vdW-DF2 made the structures and vibrations, from starts that learned potentials proposed, and r²SCAN+rVV10, optB88-vdW and RPBE are single points on those structures. optB88-vdW is close kin to rev-vdW-DF2, so their agreement shows little, and RPBE has no dispersion, so it binds large fragments too weakly. A star marks what is adsorbed. Each fragment is alone in its cell on a clean face, where a film that grows is crowded and rough. Energies are electronic, with no zero-point energy unless they say so. Against 15 barriers of small molecules on Ru, Rh, Ir and NiAl, derived from measurements (three are those of functionals that match molecular beams, one of them RPBE), the mean absolute error was 0.41 eV (46% of the mean size) in rev-vdW-DF2, 0.50 (55%) in r²SCAN+rVV10, 0.35 (39%) in optB88-vdW and 0.16 (18%) in RPBE. On average rev-vdW-DF2 put the 7 from the gas 0.56 eV (77%) too low, the 5 splittings on the surface 0.29 eV (31%) too low and the 3 recombinations 0.28 eV (22%) too high. In rev-vdW-DF2, 29 differences between them of over 0.2 eV (0.87 on average) were 58% off, and 86% had the right sign. So rev-vdW-DF2 missed our pass mark (0.2 eV and 25%, with differences under 50% off and 85% right in sign). RPBE met it. Trends between faces are barely tested. No measured case had a halogen, a precursor or a large ligand, or was on Mo or a silicide."], "members": [{"member": "Co(0001)", "rev-vdW-DF2": 1.14, "r²SCAN+rVV10": 1.06, "optB88-vdW": 1.23, "RPBE": 1.22}, {"member": "Cu(111)", "rev-vdW-DF2": 1.0, "r²SCAN+rVV10": 1.02, "optB88-vdW": 1.06, "RPBE": 1.09}, {"member": "Ir(100)", "rev-vdW-DF2": 0.93, "r²SCAN+rVV10": 0.89, "optB88-vdW": 1.02, "RPBE": 1.07}, {"member": "Ir(111)", "rev-vdW-DF2": 1.26, "r²SCAN+rVV10": 1.34, "optB88-vdW": 1.33, "RPBE": 1.34}, {"member": "Ir(211)", "rev-vdW-DF2": 1.71, "r²SCAN+rVV10": 1.73, "optB88-vdW": 1.79, "RPBE": 1.75}, {"member": "Mo(110)", "rev-vdW-DF2": 1.43, "r²SCAN+rVV10": 1.51, "optB88-vdW": 1.5, "RPBE": 1.49}, {"member": "Mo(111)", "rev-vdW-DF2": 1.14, "r²SCAN+rVV10": 1.19, "optB88-vdW": 1.17, "RPBE": 1.05}, {"member": "Mo(321)", "rev-vdW-DF2": 1.28, "r²SCAN+rVV10": 1.33, "optB88-vdW": 1.33, "RPBE": 1.3}, {"member": "Ni(111)", "rev-vdW-DF2": 1.24, "r²SCAN+rVV10": 1.16, "optB88-vdW": 1.3, "RPBE": 1.29}, {"member": "Pt(111)", "rev-vdW-DF2": 1.39, "r²SCAN+rVV10": 1.51, "optB88-vdW": 1.48, "RPBE": 1.48}, {"member": "Rh(100)", "rev-vdW-DF2": 1.07, "r²SCAN+rVV10": 1.13, "optB88-vdW": 1.14, "RPBE": 1.14}, {"member": "Rh(111)", "rev-vdW-DF2": 1.38, "r²SCAN+rVV10": 1.41, "optB88-vdW": 1.53, "RPBE": 1.59}, {"member": "Rh(211)", "rev-vdW-DF2": 1.2, "r²SCAN+rVV10": 1.21, "optB88-vdW": 1.29, "RPBE": 1.58}, {"member": "Ru(0001)", "rev-vdW-DF2": 1.44, "r²SCAN+rVV10": 1.53, "optB88-vdW": 1.48, "RPBE": 1.43}, {"member": "Ru(10-11)", "rev-vdW-DF2": 1.13, "r²SCAN+rVV10": 1.2, "optB88-vdW": 1.18, "RPBE": 1.21}, {"member": "Ru(10-15)", "rev-vdW-DF2": 1.68, "r²SCAN+rVV10": 1.78, "optB88-vdW": 1.72, "RPBE": 1.67}, {"member": "W(110)", "rev-vdW-DF2": 1.44, "r²SCAN+rVV10": 1.56, "optB88-vdW": 1.49, "RPBE": 1.48}], "agreement": {"margin": 0.05, "all methods but RPBE": {"on_each_member's_sign": {"agree": 17, "disagree": 0}, "on_each_pair's_order": {"agree": 106, "disagree": 2, "too_close_to_tell": 28}}, "all methods": {"on_each_member's_sign": {"agree": 17, "disagree": 0}, "on_each_pair's_order": {"agree": 98, "disagree": 13, "too_close_to_tell": 25}}, "r²SCAN+rVV10 against rev-vdW-DF2": {"on_each_member's_sign": {"agree": 17, "disagree": 0}, "on_each_pair's_order": {"agree": 113, "disagree": 1, "too_close_to_tell": 22}, "mean_difference": 0.0412, "mean_absolute_difference_as_percent_of_the_mean_size": 5.0, "mean_absolute_difference_in_changes_between_members_as_percent_of_their_mean_size": 27.8}, "optB88-vdW against rev-vdW-DF2": {"on_each_member's_sign": {"agree": 17, "disagree": 0}, "on_each_pair's_order": {"agree": 113, "disagree": 0, "too_close_to_tell": 23}, "mean_difference": 0.0694, "mean_absolute_difference_as_percent_of_the_mean_size": 5.4, "mean_absolute_difference_in_changes_between_members_as_percent_of_their_mean_size": 12.2}, "RPBE against rev-vdW-DF2": {"on_each_member's_sign": {"agree": 17, "disagree": 0}, "on_each_pair's_order": {"agree": 106, "disagree": 9, "too_close_to_tell": 21}, "mean_difference": 0.0776, "mean_absolute_difference_as_percent_of_the_mean_size": 7.0, "mean_absolute_difference_in_changes_between_members_as_percent_of_their_mean_size": 40.7}}}]}